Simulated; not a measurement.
{"formula": "Hf2MnCo6", "space_group": "Fmmm", "property": "magnetic moments under pressure", "method": {"name": "r²SCAN, from cells of slightly less and more volume with the shape and atoms relaxed, at 0 K", "program": "dft", "known_error": "In our tests of r²SCAN on three strongly magnetic metals, the net moment's fall with pressure was within 12% of the measured one in two of them, but three times too small in YFe₂, and in 29 crystals whose d ln m/d ln V was 1 or more, another meta-GGA found no magnetic order in half, and typically differed by a factor of two in the rest."}, "notes": ["The values leave out spin–orbit coupling.", "The remaining notes are on the crystal's structure and ground state.", "r²SCAN puts the magnetic metals Cr, Fe and Co too low in energy beside many of their compounds, so one that has been made can seem unstable, most of all where that element is among its competing phases.", "r²SCAN can give a metal moments that are too large, or that the real one lacks, and can choose the wrong order."], "values": {"log_moment_slope_with_log_volume": 0.92, "hydrostatic_bulk_modulus_GPa": 169}, "structure": {"cell": {"a": 4.567, "b": 8.593, "c": 12.073}, "sites": [["Hf", "8i", 0, 0, 0.3598], ["Mn", "4a", 0, 0, 0], ["Co", "8e", 0.25, 0.25, 0], ["Co", "16m", 0, 0.1701, 0.1731]], "relaxed_in": "r²SCAN", "starting_structure": "a calculated one, made by putting other elements into a structure from the Materials Project or the Crystallography Open Database and relaxing it with the learned potential PET-OMat"}, "ground_state": {"method": "r²SCAN", "program": "dft", "energy_above_hull_meV_per_atom": 54, "magnetic_order": "ferromagnetic"}, "notes_on_the_results": {"notes": ["With 2% less and more volume (steps of 0.02 in ln V), and the shape and atoms relaxed, in the same magnetic order, the pressure changes by +3.53 and −3.23 GPa, which is a bulk modulus of 169 GPa. Each 1% of volume changes a by 0.32%, b by 0.38% and c by 0.30%.", "The integral of the spin density's size, which is 1.71 μB per atom, changes by −1.86% when squeezed and by +1.81% when stretched, so d ln m/d ln V is 0.92. The net moment changes by −0.154 and +0.143 μB per formula unit.", "The remaining notes are on the crystal's structure and ground state.", "The crystal's relaxation began in space group C2/m with 9 atoms in the primitive cell, and ended within 0.03 Å of the higher symmetry of space group Fmmm."]}, "run_times": {"this_property": ["r²SCAN relaxation in a fixed cell, 6 runs (9 atoms, 768 k-points, spin-polarised): from 18 s (2 steps) to 54 s (4 steps) on 16 vCPUs, summing to 3.6 min."]}}